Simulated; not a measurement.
{"formula": "Al4SnTe7", "space_group": "Pmn2_1", "property": "spin–orbit splittings at the band edges", "method": {"name": "r²SCAN with spin–orbit coupling", "program": "dft", "known_error": "In our tests on 11 semiconductors with no atom heavier than tellurium, r²SCAN's split-off energies were typically 5% under the measured ones (in Carrier and Wei, arXiv:cond-mat/0403409), while its gaps are usually too narrow, and its spin splittings have had only one test against measurement (Sakano et al., arXiv:1205.3005)."}, "notes": ["The bands, and so the gap, were made self-consistent with spin–orbit coupling, with no atom moved.", "Coordinates of k are in the reciprocal axes of the conventional cell.", "The remaining notes are on the crystal's structure and ground state.", "The gap in r²SCAN+rVV10 is typically 20 to 30% too narrow, by our tests."], "structure": {"cell": {"a": 16.596, "b": 7.197, "c": 6.816}, "sites": [["Al", "4b", 0.1249, 0.161, 0], ["Al", "4b", 0.2472, 0.6788, 0.0067], ["Sn", "2a", 0, 0.4584, 0.5389], ["Te", "2a", 0, 0.3669, 0.1021], ["Te", "4b", 0.1174, 0.1564, 0.6099], ["Te", "4b", 0.1176, 0.8284, 0.1333], ["Te", "4b", 0.2396, 0.674, 0.6154]], "relaxed_in": "r²SCAN+rVV10", "starting_structure": "a calculated one from the Alexandria database"}, "values": {"r²SCAN_gap_without_the_coupling_eV": 1.79, "r²SCAN_gap_with_the_coupling_eV": 1.69, "valence_top_at": "near k = (0, 0.25, 0)", "conduction_bottom_at": "near k = (0.12, 0.5, 0.48)", "valence_spin_splitting_meV": 90, "conduction_spin_splitting_meV": 7}, "ground_state": {"method": "r²SCAN+rVV10", "program": "dft", "energy_above_hull_meV_per_atom": 36, "magnetic_order": "none"}, "notes_on_the_results": {"notes": ["Without the coupling, neither edge is a threefold level that lies clear of the other bands, so no split-off energy is given.", "Spins at the valence edge: the band's two branches lie 90 meV apart, with their spins along [1 0 0]. The edge is a valley away from the k-points at which time reversal makes them meet, so it has no linear coefficient. Of such points the band comes nearest to the edge at the zone-boundary point k = (0.5, 0, 0), 22 meV lower, near which its branches part by 2αk, with α of 0.30 eV Å along [1 0 0], 0.13 along [0 0 1], and next to nothing at right angles to both.", "Spins at the conduction edge: the band's two branches lie 7.0 meV apart. The edge lies 0.051 Å⁻¹ from the zone-boundary point k = (0, 0.5, 0.5), where time reversal makes them meet, and 7.0 meV lower than the band there. At that point the level is fourfold, or nearly, so no one linear coefficient describes it."]}, "run_times": {"this_property": ["r²SCAN single point (24 atoms, 18 k-points): 32 s on 4 vCPUs (AMD EPYC).", "r²SCAN single point (24 atoms, 60 k-points): 20 s on 16 vCPUs (AMD EPYC).", "r²SCAN single point with band energies, 2 runs (24 atoms, 18 k-points): 39 s (bands at 37 k-points) and 40 s (bands at 38 k-points) on 16 vCPUs (AMD EPYC).", "r²SCAN+SOC single point with band energies (24 atoms, 18 k-points, with a search for the band edges over many further k-points): 4.0 min on 16 vCPUs (AMD EPYC).", "Together these used 93 vCPU-minutes."]}}